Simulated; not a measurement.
{"formula": "Ag2Zn(SCN)4", "space_group": "C2/c", "property": "band gap under pressure", "method": {"name": "r²SCAN, from cells of slightly less and more volume with the shape and atoms relaxed, at 0 K", "program": "dft", "known_error": "In our tests of r²SCAN on nine mostly stiff crystals without moments, the gap's dE/d ln V was on average 1.0 eV from the measured one and its dE/dP 7 meV per GPa, though a soft crystal's error per GPa can be many times that."}, "notes": ["The remaining notes are on the crystal's structure and ground state.", "r²SCAN puts Cu's and Ag's filled d levels too high, so such a compound's gap is typically 0.6 to 1.1 eV too narrow, and can close."], "caution": "Some of these results are doubtful; see the notes after them.", "values": {"gap_slope_with_pressure_meV_per_GPa": -5.5, "gap_slope_with_log_volume_eV": 0.05, "least_direct_gap_slope_with_log_volume_eV": -0.03, "hydrostatic_bulk_modulus_GPa": 10.0}, "structure": {"cell": {"a": 19.701, "b": 7.784, "c": 7.963, "beta": 96.39}, "sites": [["Ag", "8f", 0.2038, 0.0964, 0.2623], ["Zn", "4e", 0, 0.6658, 0.25], ["C", "8f", 0.082, 0.0637, 0.9613], ["C", "8f", 0.1272, 0.4673, 0.1627], ["N", "8f", 0.0447, 0.8245, 0.4173], ["N", "8f", 0.0743, 0.477, 0.6869], ["S", "8f", 0.134, 0.0926, 0.5256], ["S", "8f", 0.201, 0.391, 0.1201]], "relaxed_in": "r²SCAN", "starting_structure": "a measured one from the Crystallography Open Database"}, "ground_state": {"method": "r²SCAN", "program": "dft", "energy_above_hull_meV_per_atom": 253, "band_gap_eV": 3.45, "magnetic_order": "none"}, "notes_on_the_results": {"notes": ["With 2% less and more volume (steps of 0.02 in ln V), and the shape and atoms relaxed, the pressure changes by +0.21 and −0.19 GPa, which is a bulk modulus of 10.0 GPa. Each 1% of volume changes a by −0.01%, b by 0.30% and c by 0.69%, and the angles too.", "The r²SCAN gap changes by −2 meV when squeezed and by 0 meV when stretched, so dE/d ln V is 0.05 eV and dE/dP is −5.5 meV per GPa. The two sides differ, so that slope is rough.", "The least direct gap changes by 0 meV when squeezed and by −1 meV when stretched, so its dE/d ln V is −0.03 eV and its dE/dP is 3.1 meV per GPa.", "A slope of under 1 eV in the volume is within the method's error, so even its sign is unsure."]}, "run_times": {"this_property": ["r²SCAN relaxation in a fixed cell, 7 runs (30 atoms, 75 k-points): from 22 s (2 steps) to 46 s (5 steps) on 16 vCPUs (AMD EPYC), summing to 4.2 min.", "r²SCAN single point with band energies, 3 runs (30 atoms, 15 k-points, bands at 29 k-points): 12 s each on 16 vCPUs (AMD EPYC), summing to 36 s.", "Together these used 77 vCPU-minutes."]}}